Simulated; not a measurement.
{"fragment": "C2H4", "formula": "C2H4", "covered_by": "I*, 4 in the cell, or 3.9 a nm²", "face": "Ir(111)", "about": "Part of a network of reactions for the thermal atomic layer deposition of Ir on itself. The slab was cut from the crystal at rev-vdW-DF2's lattice (a = 3.859 Å), and is 11.1 Å thick, with its lowest 67% of atoms held. In rev-vdW-DF2's tests of this slab with Cl, CO and an adatom, a finer k-mesh than the energies' moved an energy of adsorption by up to 0.02 eV (1.0%), a wider cell (where the site was the same) by 0.05 eV (2.3%), and more held layers by 0.06 eV (2.9%), where the percentages are of those energies' mean size.", "method": "Plane-wave PAW DFT in our DFT code. rev-vdW-DF2 made the structures and vibrations, from starts that learned potentials proposed, and r²SCAN+rVV10, optB88-vdW and RPBE are single points on those structures. optB88-vdW is close kin to rev-vdW-DF2, so their agreement shows little. RPBE has no dispersion, so it binds large fragments too weakly, to the slab and to each other. A star marks what is adsorbed. Energies are electronic, with no zero-point energy unless they say so. PET-MAD ran with D3 dispersion. The slab is Ir96, with its lowest 64 atoms held, in a cell of 1.03 nm² by 27.5 Å, with a dipole correction. Its k-mesh is 2×2 shifted for structures and 3×3 shifted for energies, which are extrapolated from a Gaussian smearing of 0.2 eV. Each energy had a search for lower electronic states. rev-vdW-DF2's also tested for a magnet, and the other methods have spin only where it found one. In a bond or a structure the slab's atoms are marked (s) and the layer's (l), and z is from the slab's highest atom under the layer alone. Atoms count as bonded within 1.22 times the sum of their covalent radii plus 0.1 Å, and hollows of different stacking aren't told apart. Wavenumbers are with the slab held still, so by the reduced mass the stretch of a bond to one of its atoms is too low, by up to about half where that atom is much the lighter. The layer is held still too, so the stretch of a heavy atom's bond to one of its light atoms can be several times too low. The layer's copies are spectators, and whatever the equation names is added to them. Every structure has that same count, which stay whole on the slab but are arranged anew, and its energy is taken against the layer alone, as its own search arranged it, which needn't be the lowest way. What is added can squeeze the spectators into the rest of a small cell, which can cost more than on a wide face at this coverage. Only a metal atom that is added, bare or in a complex, may bond to spectators, and not if one of its ligands is their like. Any other bond to one counts as another species, and so as another step. Whether such a layer would form, or last at a process's temperature, isn't tested here.", "the_layer_alone_in_rev-vdW-DF2": {"copies_by_their_bonds": {"I to 3 Ir": 4}}, "known_errors": ["Against 9 binding energies of H, O and small molecules on Ru, Rh and Ir, derived from measurements, the mean absolute error was 0.33 eV (29% of the mean size) in rev-vdW-DF2, 0.49 (43%) in r²SCAN+rVV10, 0.33 (29%) in optB88-vdW and 0.29 (25%) in RPBE. In rev-vdW-DF2, all of them were too strong. RPBE's error is mostly that of NH₃ and two alkanes, which it binds too weakly or not at all. In rev-vdW-DF2, 7 differences between them of over 0.2 eV (0.61 on average) were 25% off, and 100% had the right sign. So rev-vdW-DF2 missed our pass mark (0.2 eV and 25%, with differences under 50% off and 85% right in sign). Trends between faces are barely tested. No measured case had a halogen, a precursor or a large ligand, or was on Mo or a compound.", "That check is of clean faces. Among spectators only two values were checked, water's binding among O on Ru and CO's barrier to burning among O on Rh (with 0.44 of a layer, against the measured 0.5), and the mean absolute error was 0.18 eV (20% of the mean size) in rev-vdW-DF2, 0.33 (37%) in r²SCAN+rVV10, 0.18 (21%) in optB88-vdW and 0.27 (30%) in RPBE. These are too few for a pass.", "A lower arrangement may exist. A fragment that is no step's reactant has seldom had such a start.", "Of 161 random states and tops on covered faces, a search twice as long from another seed found one lower by over 0.1 eV for 29 (18%), by 1.12 eV at most, and only a higher one for 25. It found one for 1 of the 2 that had none.", "In 14 random cases with no spin in the narrower cells, VASP's r²SCAN+rVV10 gave the saddles' heights over their two ends within 0.008 eV of this program's on average (1.0% of their mean size), and 0.04 eV at worst."], "search": "The learned potential PET-MAD relaxed 72 starts, and then 32 changes to the lowest. Another learned potential relaxed the lowest again. DFT relaxed 4 of the proposed structures.", "reaction": "C2H4(g) → C2H4*", "its_energy_eV": {"covered": {"rev-vdW-DF2": -1.21, "r²SCAN+rVV10": -1.44, "optB88-vdW": -1.18, "RPBE": -0.19, "range": "1.25 eV, 124% of their mean size (0.26 eV without RPBE)", "signs": "agree"}, "clean": {"rev-vdW-DF2": -1.39, "r²SCAN+rVV10": -1.6, "optB88-vdW": -1.35, "RPBE": -0.61}}, "rise_from_the_clean_face_eV": {"rev-vdW-DF2": 0.18, "r²SCAN+rVV10": 0.16, "optB88-vdW": 0.17, "RPBE": 0.42, "range": "0.26 eV, 112% of their mean size (0.02 eV without RPBE)", "signs": "agree"}, "in_rev-vdW-DF2": {"bonded": "C to 1 Ir (×2)", "bonded_on_the_clean_face": "C to 1 Ir (×2)", "bonds_to_the_slab_Å": {"C1–Ir(s)": [2.14], "C4–Ir(s)": [2.14]}, "own_bonds_Å": {"C1–H2": 1.1, "C1–H3": 1.1, "C1–C4": 1.5, "C4–H5": 1.1, "C4–H6": 1.1}, "bader_charge_e": -0.21, "bader_charges_e": {"C1": -0.11, "H2": -0.0, "H3": 0.01, "C4": -0.11, "H5": 0.01, "H6": -0.0}, "work_function_eV": {"the_layer_alone": 4.31, "with_it": 4.34}, "wavenumbers_cm-1": "170 210 214 439 534 644 743 934 975 1024 1047 1176 1384 1401 2942 2947 2996 3016", "to_the_nearest_spectators_Å": ["H2–I(l) 3.03", "H6–I(l) 3.03", "H2–I(l) 3.24"], "structure_Å": "C1 0.00 0.00 2.14; H2 1.01 0.09 2.57; H3 -0.54 -0.84 2.60; C4 -0.76 1.29 2.13; H5 -0.22 2.13 2.59; H6 -1.77 1.20 2.56; Ir(s) 0.27 -0.53 0.08; Ir(s) -1.04 1.81 0.07; I(l) 3.05 -2.13 2.26; I(l) -3.82 3.41 2.22; I(l) 3.01 2.62 2.26"}, "run_times": ["a search for a fragment's layers with the learned potential PET-MAD (106 atoms): 1,643 s on 16 vCPUs (AMD EPYC).", "anneals by molecular dynamics, and relaxations with a learned potential, and not DFT (100 atoms): 88 s on one shared H100.", "relaxations with a learned potential, and not DFT, 2 runs (100 to 106 atoms): 1 to 2 s each on one shared H100.", "rev-vdW-DF2 relaxation of a slab in our DFT code, 8 runs (100 to 106 atoms): 94 to 199 s each on 16 vCPUs (AMD EPYC, Intel Xeon).", "rev-vdW-DF2 single point on a slab in our DFT code, with a search for lower electronic states, 3 runs (100 to 106 atoms): 185 to 651 s each on 16 vCPUs (AMD EPYC, Intel Xeon).", "a search for a fragment's poses with the learned potential PET-MAD (102 atoms): 135 s on 16 vCPUs (AMD EPYC).", "a search for a fragment's poses among spectators with the learned potential PET-MAD (106 atoms): 263 s on 16 vCPUs (AMD EPYC).", "r²SCAN+rVV10 single point on a slab in our DFT code, with a search for lower electronic states, 2 runs (100 to 106 atoms): 266 to 283 s each on 16 vCPUs (AMD EPYC).", "optB88-vdW single point on a slab in our DFT code, with a search for lower electronic states, 2 runs (100 to 106 atoms): 84 to 96 s each on 16 vCPUs (AMD EPYC).", "RPBE single point on a slab in our DFT code, with a search for lower electronic states, 2 runs (100 to 106 atoms): 63 to 77 s each on 16 vCPUs (AMD EPYC).", "rev-vdW-DF2 force constants of an adsorbate by finite differences in our DFT code (106 atoms): 1,589 s on 16 vCPUs (Intel Xeon)."]}